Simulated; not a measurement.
{"formula": "CsKMnCl4", "space_group": "P2_1/m", "property": "Bader charges", "method": {"name": "r²SCAN+U+rVV10 (U = 1.7 eV on Mn), with Bader's analysis of the density", "program": "our DFT code", "known_error": "In our tests on over 100 crystals, our DFT code's and VASP's mean charges of an element differed by 0.01 e in the median, and by about 0.3 e at most, in perchlorates, where our DFT code's match a calculation with all the electrons."}, "notes": ["A Bader charge is not an oxidation state: in a salt it's usually smaller, and in an alloy it also counts how the atoms share the space.", "Our own script averages the atoms' charges, and gives any maximum of the density on a bond between two like atoms of a non-metal or metalloid to those atoms.", "The remaining notes are on the crystal's structure and ground state.", "In our tests on five chlorides and bromides, the gap in r²SCAN with a U was up to 1.5 eV too narrow.", "r²SCAN+U+rVV10 can choose the wrong magnetic order, or give one to a crystal that really has none."], "caution": "The crystal's structure or ground state is in some doubt; see the notes after the results.", "values": {"mean_charges_e": {"Cs": 0.88, "K": 0.87, "Mn": 1.36, "Cl": -0.78}, "mean_basin_volumes_Å3": {"Cs": 38.5, "K": 21.5, "Mn": 13.4, "Cl": 34.9}}, "structure": {"cell": {"a": 6.453, "b": 7.185, "c": 10.01, "beta": 113.35}, "sites": [["Cs", "2e", 0.1567, 0.25, 0.4061], ["K", "2e", 0.3124, 0.25, 0.9737], ["Mn", "2e", 0.6769, 0.25, 0.7873], ["Cl", "2e", 0.9046, 0.25, 0.6562], ["Cl", "2e", 0.877, 0.25, 0.0427], ["Cl", "4f", 0.5594, 0.4884, 0.2624]], "relaxed_in": "r²SCAN+U+rVV10 (U = 1.7 eV on Mn)", "starting_structure": "a calculated one from the Alexandria database"}, "ground_state": {"method": "r²SCAN+U+rVV10", "program": "our DFT code", "energy_above_hull_meV_per_atom": 53, "magnetic_order": "antiferromagnetic"}, "notes_on_the_results": {"notes": ["The remaining notes are on the crystal's structure and ground state.", "The crystal's relaxation moved far from the starting structure."]}, "run_times": {"this_property": ["Our DFT code, r²SCAN+U+rVV10 single point with Bader charges (14 atoms, 90 k-points, spin-polarised): 77 s on 16 vCPUs (Intel Xeon)."]}}